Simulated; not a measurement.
{"formula": "Cs2WOCl5", "space_group": "I4mm", "property": "relaxed structure and formation energy", "method": {"name": "r²SCAN+U+rVV10 (U = 3 eV on W)", "program": "dft", "known_error": "On oxides and halides with a U in our tests, it missed measured formation enthalpies by 0.03 eV per atom and volumes by 2% on average. Its competing phases and elements may have used any of our builds. Put on one zero, their energies agreed within 0.13 meV per atom in nine of ten, but about one magnetic run in fifty ended in another state."}, "notes": ["A learned potential took the relaxation's first steps, and DFT finished it. No distortion of lower symmetry was looked for, except any that an order of spins or orbitals brings, so the crystal may be unstable against one.", "The values with spin–orbit coupling rest on a further run, with no atom moved and the spins started along c. All the others leave it out.", "The hull is built from a list of measured and predicted phases of these elements, in the same method. Most of those were relaxed by a learned potential and then loosely by DFT, which in a few left the potential's cell as it was.", "The energies of the metals with a U, and of O₂, F₂ and Cl₂, each have a shift that is fitted to measured formation enthalpies.", "A label such as Cl1 counts that element's sites, in the structure's order.", "The formation energy is relative to bcc Cs, W's fitted energy, O₂'s fitted energy and Cl₂'s fitted energy.", "Our list of phases has no other structure of this formula, so none was compared.", "Its gap is called direct or indirect in the zone of the magnetic cell, which is twice as large as the crystal's primitive cell and folds its bands.", "The formation energy isn't corrected for spin–orbit coupling.", "The magnetic orders were compared without spin–orbit coupling, which is strong on W, and can change which is lowest.", "r²SCAN+U+rVV10 can choose the wrong magnetic order, or give one to a crystal that really has none.", "A U can give moments to a compound with one d electron that really has none, as it does the metal SrVO₃, and VO₂, whose ions really pair."], "caution": "Some of these results are doubtful; see the notes after them.", "structure": {"cell": {"a": 7.105, "c": 10.232}, "sites": [["Cs", "4b", 0, 0.5, 0], ["W", "2a", 0, 0, 0.2296], ["O", "2a", 0, 0, 0.0629], ["Cl", "2a", 0, 0, 0.4793], ["Cl", "8c", 0.2387, 0.2387, 0.2506]], "relaxed_in": "r²SCAN+U+rVV10 (U = 3 eV on W)", "before_relaxation": {"source": "a calculated one from the Alexandria database", "space_group": "I4mm", "cell": {"a": 7.396, "c": 10.685}, "sites": [["Cs", "4b", 0, 0.5, 0], ["W", "2a", 0, 0, 0.2331], ["O", "2a", 0, 0, 0.0686], ["Cl", "2a", 0, 0, 0.4711], ["Cl", "8c", 0.2328, 0.2328, 0.2509]]}}, "values": {"formation_energy_eV_per_atom": -1.857, "energy_above_hull_meV_per_atom": 0, "band_gap_eV": 2.97, "gap_is_direct": true, "least_direct_gap_eV": 2.97, "density_g_per_cm3": 4.13, "volume_Å3_per_atom": 28.7, "magnetic_order": "antiferromagnetic", "kind_of_order_is_decided_in_this_method": true, "net_moment_μB_per_formula_unit": 0.0, "band_gap_with_spin_orbit_eV": 2.86, "dimensions_of_bonding": 3, "is_polar": true, "nearest_neighbours_Å": {"W–O": 1.71, "W–Cl": 2.41, "Cs–Cl": 3.56}, "neighbours": {"Cs": "10 Cl (2 at 3.56, 4 at 3.58 and 4 at 3.59 Å) and 2 O at 3.61 Å [CsCl₁₀O₂ cuboctahedron]", "W": "1 O at 1.71 Å and 5 Cl (4 at 2.41 and 1 at 2.56 Å) [WOCl₅ octahedron, uneven bonds, angles 85 to 95°]", "O": "1 W at 1.71 Å and 4 Cs at 3.61 Å", "Cl1": "1 W at 2.56 Å and 4 Cs at 3.56 Å", "Cl2": "1 W at 2.41 Å and 4 Cs (2 at 3.58 and 2 at 3.59 Å)"}, "lowest_mixture_of_other_formulas": [{"formula": "Cs2WCl6", "space_group": "Fm-3m", "share_of_atoms": 0.667, "formation_energy_eV_per_atom": -1.737, "structure_is_from": "the Materials Project"}, {"formula": "WO3", "space_group": "P2_1/c", "share_of_atoms": 0.148, "formation_energy_eV_per_atom": -2.194, "structure_is_from": "the Materials Project"}, {"formula": "CsCl", "space_group": "Pm-3m", "share_of_atoms": 0.111, "formation_energy_eV_per_atom": -2.285, "structure_is_from": "the Materials Project"}, {"formula": "CsCl3", "space_group": "Pnma", "share_of_atoms": 0.074, "formation_energy_eV_per_atom": -1.248, "structure_is_by_analogy": true}], "energy_above_that_mixture_meV_per_atom": -27}, "notes_on_the_results": {"notes": ["The relaxed crystal is itself among the listed phases, one from Alexandria.", "Occupations of the d shells' natural orbitals, out of 1 for each spin, with U = 3 eV on W: W, majority 0.99, 0.43, 0.39, 0.35 × 2 and minority 0.40, 0.38, 0.30 × 2, 0.16.", "The electrons with a U may settle in several states, and this is the lowest that a search found in this cell.", "The gap in r²SCAN+U+rVV10 may be too narrow, but a U on Mo or W can also open a gap in a crystal that is really a metal."]}, "run_times": {"relaxation_and_ground_state": ["The learned potential PET-MAD, first guess at the structure, which DFT may not use (9 atoms): 13 s on 4 vCPUs (AMD EPYC).", "r²SCAN+U+rVV10 single point, 9 runs: from 7 s (9 atoms, 75 k-points, light settings) to 25 s (18 atoms, 16 k-points, spin-polarised, light settings) on 4 vCPUs (Intel Xeon), summing to 2.6 min.", "r²SCAN+U+rVV10 single point, 3 runs (18 atoms, spin-polarised): from 5 s (32 k-points, light settings) to 32 s (72 k-points) on 16 vCPUs, summing to 53 s.", "r²SCAN+U+rVV10 search for the lowest filling of the orbitals, 2 runs (spin-polarised, light settings): 29 s (18 atoms, 4 k-points) and 34 s (9 atoms, 2×2×2 k-mesh) on 4 vCPUs (Intel Xeon).", "r²SCAN+U+rVV10 relaxation (9 atoms, 75 k-points, spin-polarised, 6 steps): 21 s on 16 vCPUs (Intel Xeon).", "r²SCAN+U+rVV10 single point with band energies, 4 runs (18 atoms, spin-polarised): from 18 s (16 k-points, bands at 11 k-points) to 60 s (72 k-points, bands at 43 k-points) on 16 vCPUs (Intel Xeon), summing to 2.6 min.", "r²SCAN+U+rVV10+SOC single point with band energies, 2 runs (18 atoms, 16 k-points): 40 s (bands at 11 k-points) and 57 s (with a search for the band edges over many further k-points) on 16 vCPUs (Intel Xeon).", "Together these used 1.7 vCPU-hours."]}}